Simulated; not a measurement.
{"step": "2 NH2* → NH3* + NH*", "face": "Ru(0001)", "about": "Part of a network of reactions for the thermal atomic layer deposition of Ru on itself. The slab was cut from the crystal at rev-vdW-DF2's lattice (a = 2.711, c = 4.276 Å), and is 6.4 Å thick, with its lowest 50% of atoms held. In rev-vdW-DF2's tests of this slab with Cl, CO and an adatom, a finer k-mesh than the energies' moved an energy of adsorption by up to 0.01 eV (0.5%), a wider cell (where the site was the same) by 0.01 eV (0.6%), and more held layers by 0.07 eV (3.3%), where the percentages are of those energies' mean size.", "method": "Plane-wave PAW DFT in our DFT code. rev-vdW-DF2 made the structures and vibrations, from starts that learned potentials proposed, and r²SCAN+rVV10, optB88-vdW and RPBE are single points on those structures. optB88-vdW is close kin to rev-vdW-DF2, so their agreement shows little, and RPBE has no dispersion, so it binds large fragments too weakly. A star marks what is adsorbed. Each fragment is alone in its cell on a clean face, where a film that grows is crowded and rough. Energies are electronic, with no zero-point energy unless they say so. The slab is Ru64, with its lowest 32 atoms held, in a cell of 1.02 nm² by 22.5 Å, with a dipole correction. Its k-mesh is 2×2 shifted for structures and 3×3 shifted for energies, which are extrapolated from a Gaussian smearing of 0.2 eV. Each energy had a search for lower electronic states. rev-vdW-DF2's also tested for a magnet, and the other methods have spin only where it found one. Wavenumbers are with the slab held still, so by the reduced mass the stretch of a bond to one of its atoms is too low, by up to about half where that atom is much the lighter. Reactants and products are each at their lowest found, and apart, from runs that aren't among those timed here. Atoms count as bonded within 1.22 times the sum of their covalent radii plus 0.1 Å, and hollows of different stacking aren't told apart.", "search": "The learned potential PET-MAD began 18 scans and 40 guesses with the bonds half made, and refined the lowest, which it also tried at 24 other places. Another learned potential climbed from 32 copies of the lowest tops. DFT tried 1 of the lowest paths, and a lower one may exist. Moves between sites and conformers are taken to be faster than the step. One calculator jumped between all these structures, which is the likely cause of any warning on its trajectory's energy.", "known_errors": ["Against 15 barriers of small molecules on Ru, Rh, Ir and NiAl, derived from measurements (three are those of functionals that match molecular beams, one of them RPBE), the mean absolute error was 0.41 eV (46% of the mean size) in rev-vdW-DF2, 0.50 (55%) in r²SCAN+rVV10, 0.35 (39%) in optB88-vdW and 0.16 (18%) in RPBE. On average rev-vdW-DF2 put the 7 from the gas 0.56 eV (77%) too low, the 5 splittings on the surface 0.29 eV (31%) too low and the 3 recombinations 0.28 eV (22%) too high. In rev-vdW-DF2, 29 differences between them of over 0.2 eV (0.87 on average) were 58% off, and 86% had the right sign. So rev-vdW-DF2 missed our pass mark (0.2 eV and 25%, with differences under 50% off and 85% right in sign). RPBE met it. Trends between faces are barely tested. No measured case had a halogen, a precursor or a large ligand, or was on Mo or a silicide.", "A random 162 steps were searched again on PET-MAD alone, about three times as hard and from another seed. In rev-vdW-DF2 its top was over 0.1 eV lower (about 14% of a typical barrier) in 24, and that much higher in 11. Only 10 of the lower ones were converged saddles that lead to the products, and those were at most 0.5 eV lower.", "As a test of the program alone, VASP made r²SCAN+rVV10 single points on the same structures for 1099 steps of smaller fragments without spin. Its barriers differed from our DFT code's by a mean 0.004 eV (0.6% of their mean size), and by at most 0.03."], "outcome": "The top is a saddle that was converged on DFT's forces, with a negative curvature along its mode. DFT relaxations from its two sides gave the structures before and after it. Those could stop at 0.05 eV/Å, so either may be a shelf and no true minimum.", "top_above_the_reactants_eV": {"rev-vdW-DF2": 0.73, "r²SCAN+rVV10": 0.78, "optB88-vdW": 0.74, "RPBE": 0.69, "range": "0.09 eV, 12% of their mean size (0.05 eV without RPBE)"}, "reaction_energy_eV": {"rev-vdW-DF2": -0.51, "r²SCAN+rVV10": -0.54, "optB88-vdW": -0.5, "RPBE": -0.54, "range": "0.04 eV, 8% of their mean size (0.04 eV without RPBE)", "signs": "agree"}, "rates": {"about": "By transition-state theory, at kT/h over the highest in free energy of the top and the two sides, with no tunnelling, diffusion or count of equivalent paths. Where two fragments meet, a constant is per site, and is to be multiplied by both coverages. The adsorbate's atoms vibrate harmonically on a rigid slab, with imaginary modes and those under 50 cm⁻¹ raised to that, which understates the entropy of what is loosely bound.", "°C": [200, 300, 400], "forward": {"rev-vdW-DF2_zero_point_change_to_the_top_eV": -0.14, "rev-vdW-DF2_prefactor_over_the_top_at_300_°C_per_s": "7.1e+12", "log10_rate_constant_per_s": {"rev-vdW-DF2": [6.6, 7.7, 8.5], "r²SCAN+rVV10": [6.1, 7.3, 8.2], "optB88-vdW": [6.5, 7.6, 8.4], "RPBE": [7.0, 8.0, 8.8], "range": [0.9, 0.7, 0.6], "range_without_RPBE": [0.5, 0.4, 0.3]}}, "backward": {"rev-vdW-DF2_zero_point_change_to_the_top_eV": -0.16, "rev-vdW-DF2_prefactor_over_the_top_at_300_°C_per_s": "1.2e+12", "log10_rate_constant_per_s": {"rev-vdW-DF2": [0.6, 2.6, 4.0], "r²SCAN+rVV10": [-0.3, 1.9, 3.4], "optB88-vdW": [0.5, 2.5, 4.0], "RPBE": [0.6, 2.6, 4.0], "range": [0.9, 0.7, 0.6], "range_without_RPBE": [0.9, 0.7, 0.6]}}}, "in_rev-vdW-DF2": {"apart": {"NH2*": "N to 2 Ru", "NH3*": "N to 1 Ru", "NH*": "N to 3 Ru"}, "along_the_path": {"before": {"eV_against_the_top_on_the_structures_mesh": -0.72, "parting_N4–H5_Å": 1.02, "forming_N1–H5_Å": 2.98, "bonded": "N to 2 Ru (×2)"}, "top": {"eV_against_the_top_on_the_structures_mesh": 0.0, "parting_N4–H5_Å": 1.21, "forming_N1–H5_Å": 1.4, "bonded": "N to 1 Ru; N to 2 Ru"}, "after": {"eV_against_the_top_on_the_structures_mesh": -0.92, "parting_N4–H5_Å": 2.53, "forming_N1–H5_Å": 1.02, "bonded": "N to 1 Ru; N to 3 Ru"}}, "at_the_top": {"bonds_to_the_slab_Å": {"N1–Ru(s)": [2.09], "N4–Ru(s)": [2.07, 2.07]}, "own_bonds_Å": {"N1–H2": 1.02, "N1–H3": 1.02, "N4–H5": 1.21, "N4–H6": 1.03}, "bader_charge_e": -0.62, "bader_charges_e": {"N1": -1.05, "H2": 0.35, "H3": 0.35, "N4": -1.09, "H5": 0.47, "H6": 0.35}, "work_function_eV": {"clean": 5.3, "with_it": 4.7}, "d_band_centre_of_the_bonded_atoms_when_clean_eV": -1.46, "largest_move_of_a_slab_atom_Å": 0.07, "wavenumbers_cm-1": "1077i 136 171 305 400 438 522 608 706 717 718 828 1278 1463 1535 3307 3339 3434", "structure_Å": "N1 0.00 0.00 2.13; H2 0.76 0.52 2.58; H3 -0.07 -0.92 2.58; N4 -2.17 1.25 1.62; H5 -1.21 0.70 2.11; H6 -2.84 1.64 2.30; Ru(s) 0.13 -0.08 0.04; Ru(s) -1.32 2.29 0.04; Ru(s) -2.64 -0.01 0.04"}}, "run_times": ["a search for a fragment's poses with the learned potential PET-MAD (67 atoms): 60 s on 16 vCPUs (AMD EPYC).", "a search for a step's saddles with the learned potential PET-MAD (70 atoms): 827 s on 16 vCPUs (AMD EPYC 9755).", "rev-vdW-DF2 search for a saddle and its ends in our DFT code, with the learned potential PET-MAD choosing the steps (70 atoms): 748 s on 16 vCPUs (AMD EPYC 9755).", "rev-vdW-DF2 relaxation of a slab in our DFT code (64 atoms): 29 s on 16 vCPUs (AMD EPYC).", "rev-vdW-DF2 single point on a slab in our DFT code, with a search for lower electronic states, 3 runs (64 to 70 atoms): 16 to 507 s each on 16 vCPUs (AMD EPYC, AMD EPYC 9755).", "r²SCAN+rVV10 single point on a slab in our DFT code, with a search for lower electronic states, 2 runs (64 to 70 atoms): 130 to 282 s each on 16 vCPUs (AMD EPYC, AMD EPYC 9755).", "optB88-vdW single point on a slab in our DFT code, with a search for lower electronic states, 2 runs (64 to 70 atoms): 32 to 108 s each on 16 vCPUs (AMD EPYC, AMD EPYC 9755).", "RPBE single point on a slab in our DFT code, with a search for lower electronic states, 2 runs (64 to 70 atoms): 24 to 71 s each on 16 vCPUs (AMD EPYC, AMD EPYC 9755).", "searches for saddles and their ends with a learned potential, and not DFT (70 atoms): 21 s on one shared H100.", "rev-vdW-DF2 force constants of an adsorbate by finite differences in our DFT code (70 atoms): 867 s on 16 vCPUs (AMD EPYC 9755)."]}